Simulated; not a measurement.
{"formula": "HoAgTe2", "space_group": "P-42_1m", "property": "second-order optical susceptibility", "method": {"name": "r²SCAN perturbation theory to third order, for the electrons at low frequency with the ions held, on the structure from r²SCAN+rVV10", "program": "Our DFT code, with our own scripts for the figures over directions", "known_error": "In our tests on CdTe, ZnGeP₂, GaAs and ZnO, whose gaps in r²SCAN are under 1.5 eV, the largest entries were 1.2, 1.2, 1.35 and 3.2 times those measured with infrared light (ZnO's by Zu et al., arXiv:2304.14532), and a smaller entry was far rougher."}, "notes": ["The response has local fields but no excitons, and keeps r²SCAN's own gap, which is about 1.1 eV on its k-mesh, though a mesh can miss the band edges.", "d is half of χ⁽²⁾, in Voigt's notation with x, y and z along a, b and c. Symmetry, and Kleinman's at low frequency, gives the entries that aren't listed, and all change sign in the inverted crystal.", "A powder's d is Kurtz and Perry's root mean square over orientations, which ignores phase matching. The largest d is a size, without its sign.", "The tests that give the known error had no compound of Ho.", "The values leave out spin–orbit coupling.", "The remaining notes are on the crystal's structure and ground state.", "Ho is calculated as trivalent, with its 4f electrons held in the core, so their moment and levels are left out. Its PAW file is pslibrary's, regenerated with an added f projector that was set by agreement with VASP.", "r²SCAN+rVV10 puts Cu's and Ag's filled d levels too high, so such a compound's gap is typically 0.6 to 1.1 eV too narrow, and can close.", "The ground state's values with spin–orbit coupling are our DFT code's without it, plus the changes that VASP finds in r²SCAN, since our DFT code can't add it with our PAW files that hold 4f electrons in the core."], "caution": "The crystal's structure or ground state is in some doubt; see the notes after the results.", "values": {"powder_d_pm_per_V": 2.63, "largest_d_with_pump_and_harmonic_polarised_alike_pm_per_V": 3.6, "light_polarised_for_that_d": "at θ = 55° from z and φ = 45° from x", "d_pm_per_V": {"d14": -3.12}, "refractive_indices_for_light_polarised": {"across c": 3.193, "along c": 3.059}, "miller_ratio_pm_per_V": 0.004}, "structure": {"cell": {"a": 7.072, "c": 4.604}, "sites": [["Ag", "2a", 0, 0, 0], ["Ho", "2c", 0, 0.5, 0.1961], ["Te", "4e", 0.2028, 0.7028, 0.7096]], "relaxed_in": "r²SCAN+rVV10", "starting_structure": "a calculated one from the Materials Project"}, "ground_state": {"method": "r²SCAN+rVV10", "program": "our DFT code", "energy_above_hull_meV_per_atom": 0, "magnetic_order_without_4f_moments": "none"}, "notes_on_the_results": {"notes": ["Miller's ratio is the powder's d over the cube of the mean linear susceptibility. The run bounds its own numerical error at 0.13 pm/V in an entry of d.", "The remaining notes are on the crystal's structure and ground state.", "Learned potentials relaxed some other structures of this formula and put them higher, and DFT didn't calculate them, so one may still be lower."]}, "run_times": {"this_property": ["Our DFT code, r²SCAN DFPT Raman tensors and χ⁽²⁾ with their ground state (8 atoms, 80 k-points, 640-point k-mesh for the field's response in a reduced basis): 16 min on 16 vCPUs (AMD EPYC)."]}}